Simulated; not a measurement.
{"formula": "Sr2Au7Bi", "space_group": "P-4m2", "property": "relaxed structure and formation energy", "method": {"name": "r²SCAN", "program": "our DFT code", "known_error": "On alloys and other crystals with few anions or none in our tests, it missed measured formation enthalpies by 0.05 eV per atom and volumes by 1.5% on average. Its competing phases and elements may have used any of our builds. Put on one zero, their energies agreed within 0.13 meV per atom in nine of ten, but about one magnetic run in fifty ended in another state."}, "notes": ["A learned potential took the relaxation's first steps, and DFT finished it. No distortion of lower symmetry was looked for, except any that an order of spins or orbitals brings, so the crystal may be unstable against one.", "The values with spin–orbit coupling rest on a further run, with no atom moved. All the others leave it out. In our tests on six compounds, our DFT code and VASP differed by 0.01 eV per atom on average in the coupling's effect on the formation energy.", "The hull is built from a list of measured and predicted phases of these elements, in the same method. Most of those were relaxed by a learned potential and then loosely by DFT, which in a few left the potential's cell as it was.", "In our tests the cohesive energies of 22 transition metals missed by 0.4 eV per atom on average, and a compound carries its elements' errors in proportion.", "Without spin–orbit coupling, which lowers free atoms of Tl, Pb, Bi and Po, the cohesive energy is too high.", "The states at the Fermi level are averaged over about 0.1 eV.", "A label such as Au1 counts that element's sites, in the structure's order.", "The formation energy is relative to fcc Sr (ferromagnetic in r²SCAN, unlike the real metal; the moments lower that metal by about 8 meV per Sr atom), fcc Au and rhombohedral Bi.", "Our list of phases has no other structure of this formula, so none was compared."], "values": {"formation_energy_eV_per_atom": -0.486, "energy_above_hull_meV_per_atom": 66, "cohesive_energy_eV_per_atom": 3.47, "band_gap_eV": 0.0, "states_at_fermi_level_per_eV_per_atom": 0.31, "unenhanced_sommerfeld_coefficient_mJ_per_K2_per_mol_of_atoms": 0.72, "density_g_per_cm3": 12.28, "volume_Å3_per_atom": 23.84, "magnetic_order": "none", "formation_energy_with_spin_orbit_eV_per_atom": -0.468, "band_gap_with_spin_orbit_eV": 0.0, "states_at_fermi_level_with_spin_orbit_per_eV_per_atom": 0.32, "dimensions_of_bonding": 3, "is_polar": false, "nearest_neighbours_Å": {"Au–Au": 2.64, "Au–Bi": 2.93, "Sr–Au": 3.28}, "neighbours": {"Sr": "12 Au (4 at 3.28, 4 at 3.37 and 4 at 3.68 Å)", "Au1 and Au2": "8 Au at 2.79 to 3.05 Å and 4 Sr at 3.68 Å [distorted cuboctahedron]", "Au3": "4 Au at 2.93 Å and 4 Bi at 3.05 Å", "Au4": "3 Au (1 at 2.64 and 2 at 2.93 Å), 2 Bi at 2.93 Å and 4 Sr at 3.37 Å", "Au5": "5 Au (1 at 2.64 and 4 at 2.79 Å) and 4 Sr at 3.28 Å", "Bi": "8 Au (4 at 2.93 and 4 at 3.05 Å)"}, "lowest_mixture_of_other_formulas": [{"formula": "SrAu5", "space_group": "P6/mmm", "share_of_atoms": 0.75, "formation_energy_eV_per_atom": -0.482, "structure_is_from": "the Materials Project"}, {"formula": "SrAuBi", "space_group": "P6_3/mmc", "share_of_atoms": 0.225, "formation_energy_eV_per_atom": -0.846}, {"formula": "Bi", "share_of_atoms": 0.025}], "energy_above_that_mixture_meV_per_atom": 66}, "structure": {"cell": {"a": 4.314, "c": 12.81}, "sites": [["Sr", "2g", 0, 0.5, 0.233], ["Au", "1a", 0, 0, 0], ["Au", "1b", 0.5, 0.5, 0], ["Au", "1c", 0.5, 0.5, 0.5], ["Au", "2g", 0, 0.5, 0.6553], ["Au", "2g", 0, 0.5, 0.8616], ["Bi", "1d", 0, 0, 0.5]], "relaxed_in": "r²SCAN", "before_relaxation": {"source": "a calculated one from the Alexandria database", "space_group": "P-4m2", "cell": {"a": 4.317, "c": 13.165}, "sites": [["Sr", "2g", 0, 0.5, 0.2321], ["Au", "1a", 0, 0, 0], ["Au", "1b", 0.5, 0.5, 0], ["Au", "1c", 0.5, 0.5, 0.5], ["Au", "2g", 0, 0.5, 0.6565], ["Au", "2g", 0, 0.5, 0.86], ["Bi", "1d", 0, 0, 0.5]]}}, "notes_on_the_results": {"notes": ["No lower state came from starting with parallel spins."]}, "run_times": {"relaxation_and_ground_state": ["The learned potential PET-MAD, first guess at the structure, which DFT may not use (10 atoms): 11 s on 4 vCPUs (AMD EPYC).", "Our DFT code, r²SCAN single point, 5 runs (10 atoms): from 8 s (128 k-points, light settings) to 18 s (384 k-points) on 4 vCPUs (AMD EPYC), summing to 62 s.", "Our DFT code, r²SCAN relaxation (10 atoms, 144 k-points, 4 steps): 16 s on 4 vCPUs (AMD EPYC).", "Our DFT code, r²SCAN single point with band energies (10 atoms, 243 k-points, bands at 111 k-points): 9 s on 16 vCPUs (AMD EPYC).", "Our DFT code, r²SCAN single point with density of states (10 atoms, 147 k-points, 1,176-point k-mesh for the density of states): 15 s on 16 vCPUs (Intel Xeon).", "Our DFT code, r²SCAN+SOC single point with density of states (10 atoms, 147 k-points, 1,176-point k-mesh for the density of states): 45 s on 16 vCPUs (AMD EPYC).", "Together these used 24 vCPU-minutes."]}}